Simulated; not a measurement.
{"formula": "CaMg3(CO3)4", "space_group": "R32", "property": "point defect", "of": {"defect": "Cl on O's site", "site": ["O", "9e", 0.8649, 0, 0.5]}, "method": {"name": "HSE06 supercell at one k-point, with the atoms held where r²SCAN left them after a search in PBEsol, and corrected for its size", "program": "VASP 6.6.1, with our DFT code for the band gap and the permittivities, and pydefect 0.10.1 for the correction", "known_error": "Twenty donors' levels were 0.13 eV from measured ones on average, but the eight deeper than 0.1 eV were 0.3 off and the worst 1.2."}, "notes": ["Only the nearest neighbours are listed, so longer bonds may be left out.", "The remaining notes are on the crystal's structure and ground state.", "The gap in r²SCAN is typically 20 to 30% too narrow, by our tests."], "caution": "Some of these results are doubtful; see the notes after them.", "structure": {"cell": {"a": 9.507, "c": 7.773}, "sites": [["Ca", "3a", 0, 0, 0], ["Mg", "9d", 0.5438, 0, 0], ["C", "3b", 0, 0, 0.5], ["C", "9e", 0.4553, 0, 0.5], ["O", "9e", 0.5909, 0, 0.5], ["O", "9e", 0.8649, 0, 0.5], ["O", "18f", 0.0106, 0.2088, 0.1826]], "relaxed_in": "r²SCAN", "starting_structure": "a measured one from the Crystallography Open Database"}, "values": {"host_band_gap_eV": 7.04, "stable_charges": [1, 0, -1], "transition_levels": [{"charges": "+1/0", "above_valence_band_eV": 4.5, "below_conduction_band_eV": 2.54}, {"charges": "0/-1", "above_valence_band_eV": 4.6, "below_conduction_band_eV": 2.44}]}, "ground_state": {"method": "r²SCAN", "program": "our DFT code", "energy_above_hull_meV_per_atom": 5, "magnetic_order": "none"}, "notes_on_the_results": {"notes": ["Charges from +1 to −1 were calculated, in a supercell of 80 atoms whose images lie 9.5 Å apart. There, at one mean-value k-point, away from Γ, VASP relaxed 13 defect structures with PBEsol, and then, with r²SCAN, the best at each charge that the defect held. A relaxation stops, often at its first step in the second functional, once it is predicted to gain under 4 meV more in the first or 8 meV in the second, and that gain is counted. One that runs out of steps may have up to 50 meV left. The size correction (after Kumagai and Oba) uses a static permittivity of 7.8 to 8.5 by axis. Of three sites it is on the one that is lowest at a charge of +1, by 0.04 and 0.44 eV in PBEsol. Its other charges were started only there, and on another site its levels may differ.", "VASP then ran HSE06 on three of the defect's structures and on the perfect cell, with the atoms held. Those are the states that were stable in r²SCAN or might become so, and the hybrid hasn't tested any other charge. The valence-band top is the perfect cell's highest level, moved by r²SCAN's step from its k-point to the true top, and the gap of 7.0 eV is HSE06's by our DFT code.", "As the Fermi level rises through the gap, the defect's charge goes from +1 to 0, then −1. (+1/0) lies 4.50 eV above the valence-band top and 2.54 eV below the conduction-band bottom. (0/−1) lies 4.60 eV above the valence-band top and 2.44 eV below the conduction-band bottom.", "Counting from the valence-band top, the study from r²SCAN's energies, in the same gap, has (+1/0) at 4.29 eV; (0/−1) at 4.57 eV.", "At a charge of +1, it has 1 C at 1.74 Å and 2 Mg at 2.44 Å, where O had 1 C at 1.28 Å and 2 Mg at 2.10 Å. At a charge of 0, with one unpaired electron and 55% of the atoms' spin on one C, it has 1 C at 1.96 Å and 2 Mg at 2.34 Å, where O had 1 C at 1.28 Å and 2 Mg at 2.10 Å. At a charge of −1, it has 2 Mg at 2.28 to 2.31 Å, 1 C at 2.45 Å and 2 O at 2.75 Å, where O had 1 C at 1.28 Å, 2 Mg at 2.10 Å and 2 O at 2.23 to 2.60 Å, and lies 0.5 Å off the site, and one C atom has moved 1.0 Å away from the defect's site.", "The charge 0 is stable by only 0.05 eV, which is within this method's error, so it may not be stable at all. HSE06 often makes so wide a gap too narrow, by a few tenths of an eV or, in the widest, by over 2 eV, so levels may lie further from one edge or both than is given, and one just inside the true gap may be missed."]}, "run_times": {"this_property": ["Our DFT code, r²SCAN single point (20 atoms, 54 k-points): 12 s on 4 vCPUs (AMD EPYC).", "Our DFT code, HSE06 single point with band energies (20 atoms, 3×3×3 k-mesh, bands at 4 k-points): 36 s on 16 vCPUs (AMD EPYC).", "Our DFT code, r²SCAN single point with band energies (20 atoms, 100 k-points, bands at 4 k-points): 14 s on 4 vCPUs (AMD EPYC).", "Our DFT code, r²SCAN DFPT Γ-point phonons, permittivity and Born charges with their ground state (20 atoms, 54 k-points, further k-points of its own for the field's response): 31 s on 16 vCPUs (AMD EPYC).", "pydefect, finite-size charge corrections, 14 runs: 2 to 3 s each on 4 vCPUs, summing to 32 s.", "Its runs, timed or not, include those on the perfect crystal, and the semilocal search for the defect's structures."]}}